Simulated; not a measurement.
{"formula": "SrGe2P2", "space_group": "P4_2mc", "property": "piezoelectric response", "method": {"name": "r²SCAN, from the Berry phases and stresses of strained cells, the Born charges and the vibrations at Γ, at 0 K", "program": "dft", "known_error": "In our tests of r²SCAN on three crystals like wurtzite, d₃₃ was 2 to 20% from the measured one, and a soft crystal's coefficients, or those whose electrons' and atoms' parts largely cancel, can be much further off."}, "notes": ["The coefficients are the independent ones of one domain, in Voigt's notation, with x along a and y in the plane of a and b. e is for a held strain, and d for a free crystal. Both change sign in the inverted crystal."], "caution": "Some of these results are doubtful; see the notes after them.", "structure": {"cell": {"a": 7.532, "c": 8.321}, "sites": [["Sr", "2a", 0, 0, 0], ["Sr", "2c", 0, 0.5, 0.0297], ["Ge", "4e", 0.1655, 0.5, 0.6195], ["Ge", "4e", 0.3301, 0.5, 0.3674], ["P", "8f", 0.2302, 0.2433, 0.7603]], "relaxed_in": "r²SCAN", "starting_structure": "a guess, made by putting other elements into another crystal's structure, and relaxing or resizing it with learned potentials"}, "values": {"largest_longitudinal_e_C_per_m2": 0.11, "largest_longitudinal_d_pC_per_N": 2.1, "largest_shear_d_pC_per_N": 5.3, "size_of_hydrostatic_d_pC_per_N": 0.0, "largest_longitudinal_g_mV_m_per_N": 11.9, "largest_thickness_coupling_k2_percent": 0.1, "largest_shear_thickness_coupling_k2_percent": 0.4, "largest_clamped_film_e31f_C_per_m2": 0.18, "largest_harvesting_figure_GPa": 0.18, "e_C_per_m2": {"e15": -0.14, "e31": -0.04, "e33": 0.06}, "d_pC_per_N": {"d15": -5.3, "d31": -0.4, "d33": 0.8}, "elastic_constants_GPa": {"C11": 132, "C12": 14.3, "C13": 26.8, "C33": 106, "C44": 26.4, "C66": 16.3}}, "ground_state": {"method": "r²SCAN", "program": "dft", "energy_above_hull_meV_per_atom": 21, "magnetic_order": "none"}, "notes_on_the_results": {"notes": ["The longitudinal e is largest in size along any direction 58° from c, at −0.11 C/m². Of that, −0.04 comes from the electrons with the atoms held, and −0.07 from the atoms' shifts, to which the vibration at 353 cm⁻¹ (68% P and 32% Ge, by kinetic energy) gives −0.16.", "A plate's most nearly longitudinal thickness vibration has a coupling k² of up to 0.1%, with the plate's normal along (x, y, z) = (0.59, 0.59, 0.54). Along it, the static permittivity with the cell held is 19.6, and the stiffness against stretching is 87 GPa. A shear thickness vibration's k² is up to 0.4%, with the normal along any direction normal to c. Its motion is along (x, y, z) = (0.00, 0.00, 1.00) if the normal lies along x, with an e of 0.14 C/m² in size and a stiffness at zero field of 26.4 GPa. The static permittivity along that normal is 20.5.", "In a film that its substrate holds in the plane, the transverse coefficient e₃₁,f, which is the charge on its faces for a stretch in the plane, is up to 0.18 C/m² in size, with the film's normal along (x, y, z) = (0.86, 0.00, 0.51). With that normal, e₃₁,f is +0.18 C/m² for a stretch along (x, y, z) = (−0.51, 0.00, 0.86), against +0.01 for one across that. Of the +0.18, +0.07 comes from the electrons with the atoms held, and +0.11 from the atoms' shifts, to which the vibration at 353 cm⁻¹ (68% P and 32% Ge, by kinetic energy) gives +0.23. The harvesting figure e₃₁,f²/ε is up to 0.18 GPa, with the normal along (x, y, z) = (0.85, 0.00, 0.52), where the film's relative permittivity is 19.7.", "In size, the largest longitudinal d is 2.1 pC/N, along any direction 57° from c. The largest voltage coefficient g of a plate with electrodes on its faces, which is d over the free crystal's permittivity, both along its normal, is 11.9 mV m/N, along any direction 56° from c. The largest shear coefficient of any cut is 5.3 pC/N in size, with the field along any direction normal to c, and the shear in a plane that contains the field. The hydrostatic coefficient, which is the polarisation that an equal pressure on all sides gives, is 0.0 pC/N in size. For a field along the polar axis, in whichever sense gives the larger result, the least of the three principal strain coefficients is −0.4 pC/N. That is no further from zero than its error of 0.8 pC/N, so its sign isn't settled.", "The remaining notes are on the crystal's structure and ground state.", "At its size, the gap in r²SCAN is typically 20 to 40% too narrow, by our tests, and can be under half the real one."]}, "run_times": {"this_property": ["r²SCAN DFPT Γ-point phonons, permittivity and Born charges with their ground state (20 atoms, 48 k-points, 6×6×6 k-mesh for the density and further k-points of its own for the field's response): 3.0 min on 16 vCPUs (Intel Xeon).", "r²SCAN single point with Berry-phase polarisation, 5 runs (20 atoms, 6×6×6 k-mesh): 19 to 56 s each on 16 vCPUs (Intel Xeon), summing to 3.2 min.", "Together these used 1.7 vCPU-hours."]}}